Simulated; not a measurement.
{"formula": "CePO4", "space_group": "P2_1/c", "property": "relaxed structure and ground state", "method": {"name": "PBEsol", "program": "dft", "in_general": "The crystal is relaxed with density functional theory in a plane-wave PAW code, using PBEsol, a GGA functional, with spin. DFT starts from a learned potential's guess (PET-MAD or PET-OMat) where that lies near the starting structure, and from the starting structure too where the guess goes far. A few collinear magnetic orders are tried wherever a moment survives, and the relaxation keeps the starting symmetry unless such an order lowers it. All this is at 0 K, for perfectly ordered crystals, without zero-point energy, spin–orbit coupling, a Hubbard U or long-range dispersion forces.", "caveats": ["The ground state's runs didn't search the filling of the open d or f shell, so a state of lower energy, perhaps with a gap, may have been missed."]}, "notes": ["Ce's 4f electrons are in the valence. Functionals often place such levels poorly, and we haven't tested PBEsol on them."], "caution": "Some of these results are doubtful; see the notes after them.", "structure": {"cell": {"a": 6.428, "b": 7.003, "c": 8.167, "beta": 126.14}, "sites": [["Ce", "4e", 0.1828, 0.1583, 0.2843], ["P", "4e", 0.3077, 0.6633, 0.1951], ["O", "4e", 0.1141, 0.6673, 0.617], ["O", "4e", 0.1914, 0.505, 0.2502], ["O", "4e", 0.3338, 0.6059, 0.0248], ["O", "4e", 0.4143, 0.2142, 0.1267]], "relaxed_in": "PBEsol", "starting_structure": "a measured one from the Crystallography Open Database", "before_relaxation": {"space_group": "P2_1/c", "cell": {"a": 6.465, "b": 7.016, "c": 8.215, "beta": 126.52}, "sites": [["Ce", "4e", 0.1817, 0.1591, 0.2818], ["P", "4e", 0.3077, 0.6635, 0.1953], ["O", "4e", 0.1171, 0.668, 0.6189], ["O", "4e", 0.195, 0.5055, 0.2492], ["O", "4e", 0.3297, 0.6054, 0.0255], ["O", "4e", 0.416, 0.2164, 0.1268]]}}, "values": {"volume_Å3_per_atom": 12.37, "density_g_per_cm3": 5.26, "formation_energy_eV_per_atom": -2.97, "band_gap_eV": 0.0, "magnetic_order": "ferromagnetic", "net_spin_moment_μB_per_formula_unit": 1.0, "largest_atomic_spin_moment_μB": 0.93}, "measured": ["Measured at an unlisted temperature: a = 6.465 Å, b = 7.016 Å, c = 8.215 Å and β = 126.52° (Ni et al., American Mineralogist 80, 21, 1995; COD 9001648). The relaxed volume is 0.8% smaller. In the measured cell, the relaxed fractional coordinates put every atom within 0.03 Å of its measured place."], "notes_on_the_results": {"notes": ["Relaxed CePO₄: space group P2_1/c, 24 atoms in the primitive cell, 12.37 Å³ per atom, 5.26 g/cm³", "Neighbours: Ce has 9 O at 2.43 to 2.76 Å [1 more O at 3.20 Å]. P has 4 O (1 at 1.54, 2 at 1.55 and 1 at 1.56 Å). O1 has 1 P at 1.56 Å and 3 Ce (1 at 2.56, 1 at 2.65 and 1 at 2.76 Å). O2 has 1 P at 1.55 Å and 2 Ce at 2.45 and 2.49 Å. O3 has 1 P at 1.55 Å and 2 Ce at 2.44 and 2.55 Å. O4 has 1 P at 1.54 Å and 2 Ce at 2.43 and 2.51 Å.", "Formation energy: −2.970 eV per atom, from fcc Ce (space group Fm-3m), black P (space group Cmce; measured enthalpies usually start from red P or else from white P, which lies higher) and O₂ molecules.", "Magnetism: undecided, since the lowest states are too close to rank with confidence. One has opposed spins and no net moment, and the results here are for another, which is ferromagnetic, with a net moment of 1.00 μB per formula unit (μ₀M = 0.157 T). The moments within atomic spheres, whose radii are about 0.4 of each atom's shortest bond and so grow with it, are Ce 0.93 μB.", "This is the lowest state found from 14 collinear starts. On the structure relaxed from parallel spins, rougher runs with fewer k-points give the states these energies in meV per Ce, by the share of Ce–Ce pairs that are opposed: parallel, 0; none at 4.07 Å, all at 4.12 Å, none at 4.28 Å, none at 4.37 Å and all at 5.36 Å, +1.0; none at 4.07 Å, none at 4.12 Å, all at 4.28 Å, all at 4.37 Å and none at 5.36 Å, +1.6; none at 4.07 Å, all at 4.12 Å, all at 4.28 Å, all at 4.37 Å and all at 5.36 Å, +1.9; all at 4.07 Å, none at 4.12 Å, none at 4.28 Å, all at 4.37 Å and all at 5.36 Å, +4.6. With the full k-points, and relaxed only where that promised a gain, the best other state lies 1.0 meV per Ce higher. The list leaves out further states, from +2.9 up.", "Band gap (PBEsol): none, or under 0.05 eV, as the valence and conduction bands touch or nearly do. They are at most 0.04 eV apart, and the search goes no further. The density of states at the Fermi level, averaged over about 0.1 eV, is 0.86 per eV per atom. Its spin polarisation is 100%, in favour of the majority spin. It is a half-metal: the minority spin has a gap of 4.22 eV, with the Fermi level 3.65 eV above the gap's lower edge."]}, "run_times": {"this_calculation": ["The learned potential PET-MAD, first guess at the structure, which DFT may not use (24 atoms): 14 s on 4 vCPUs (AMD EPYC).", "PBEsol single point, 5 runs (24 atoms): from 12 s (60 k-points, light settings) to 2.8 min (60 k-points, spin-polarised, light settings) on 4 vCPUs, summing to 8.8 min.", "PBEsol single point, 15 runs (spin-polarised): from 16 s (24 atoms, 72 k-points, light settings) to 2.5 min (24 atoms, 60 k-points, light settings) on 16 vCPUs, summing to 16 min.", "PBEsol relaxation (24 atoms, 126 k-points, spin-polarised, 9 steps): 2.7 min on 16 vCPUs (AMD EPYC).", "PBEsol single point with band energies, 2 runs (24 atoms, 300 k-points, spin-polarised): 2.1 min (bands at 240 k-points) and 3.1 min (bands at 5 k-points) on 16 vCPUs.", "Together these used 7.0 vCPU-hours."]}}